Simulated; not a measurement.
{"formula": "CeO2", "space_group": "Fm-3m", "property": "relaxed structure and ground state", "method": {"name": "LDA", "program": "dft", "in_general": "The crystal is relaxed with density functional theory in a plane-wave PAW code, using LDA, the local density approximation, with spin. DFT starts from a learned potential's guess (PET-MAD or PET-OMat) where that lies near the starting structure, and from the starting structure too where the guess goes far. A few collinear magnetic orders are tried wherever a moment survives, and the relaxation keeps the starting symmetry unless such an order lowers it. All this is at 0 K, for perfectly ordered crystals, without zero-point energy, spin–orbit coupling, a Hubbard U or long-range dispersion forces.", "caveats": ["Its PAW files were made for PBE, and in tests two programs' LDA formation energies typically differed by 0.01 eV per atom, and by 0.02 in oxides."]}, "values": {"volume_Å3_per_atom": 12.82, "density_g_per_cm3": 7.43, "formation_energy_eV_per_atom": -3.771, "band_gap_eV": 2.02, "least_direct_gap_eV": 2.11, "magnetic_order": "none"}, "structure": {"cell": {"a": 5.358}, "sites": [["Ce", "4a", 0, 0, 0], ["O", "8c", 0.25, 0.25, 0.25]], "relaxed_in": "LDA", "starting_structure": "a measured one from the Crystallography Open Database", "before_relaxation": {"space_group": "Fm-3m", "cell": {"a": 5.41}, "sites": [["Ce", "4a", 0, 0, 0], ["O", "8c", 0.25, 0.25, 0.25]]}}, "measured": ["Measured at 295 K: a = 5.410 Å (Artini et al., Inorganic Chemistry, 2015; COD 4343161). The relaxed volume is 2.9% smaller."], "notes_on_the_results": {"notes": ["Relaxed CeO₂: space group Fm-3m, 3 atoms in the primitive cell, 12.82 Å³ per atom, 7.43 g/cm³", "Neighbours: Ce has 8 O at 2.32 Å [CeO₈ cube]. O has 4 Ce at 2.32 Å. The shortest Ce–Ce distance is 3.79 Å.", "Formation energy: −3.771 eV per atom, from fcc Ce (space group Fm-3m) and O₂ molecules.", "Magnetism: no moments survive from a start with parallel spins.", "Band gap (LDA): 2.02 eV, indirect, from a point near k = (0.53, 0.53, 0) to L. The least direct gap is 2.11 eV, at a point near k = (0.55, 0.55, 0). Here k is in the reciprocal axes of the conventional cell."]}, "run_times": {"this_calculation": ["LDA single point, 2 runs (3 atoms): 3 s (1,024 k-points) and 6 s (6×6×6 k-mesh, spin-polarised) on 4 vCPUs (Intel Xeon).", "LDA relaxation (3 atoms, 6×6×6 k-mesh, 4 steps): 5 s on 4 vCPUs (Intel Xeon).", "LDA single point with band energies, 2 runs (3 atoms, 6×6×6 k-mesh): 2 s (bands at 22 k-points) and 6 s (bands at 69 k-points) on 4 vCPUs (Intel Xeon).", "Together these used 88 vCPU-seconds."]}}